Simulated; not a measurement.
{"formula": "Mg6CdZnO8", "space_group": "P4/mmm", "property": "orbital make-up of the electronic states", "method": {"name": "r²SCAN, with Löwdin's projections of the states", "program": "our DFT code", "known_error": "In our tests on 61 crystals, our DFT code and VASP agreed within 0.05 eV on a centre and 1 point on a share nine times in ten, but another choice of orbitals often changes a share by 10 to 60% of itself, and typically moves a centre by 0.1 eV, or by 0.3 for an early metal's d and 0.7 for a metal's p."}, "notes": ["Our DFT code projects the states on free atoms' orbitals, made orthogonal by Löwdin's method, and our own script averages over energy, so counts and shares are approximate.", "A shell's centre is the mean energy of the middle 80% of its filled states, over all its element's atoms, and its marks are the means around their 10% and 90% points. Its count includes its share of the bonds, so a formally empty shell has one too.", "What a shell has below the lowest energy that is counted, as in the 2s bands of N, O and F, is left out, so its count can be short.", "In our tests against measurement (in arXiv:1505.05245 and arXiv:2007.11150), r²SCAN put the d states of Zn and Cd 1.6 to 3.2 eV too high.", "Energies are from the valence-band top, and states are counted down to −12 eV, or −17 for Cd 4d and Zn 3d. A shell may have gaps between its marks, so its centre is a mean and needn't be a level. Weight in a distant band can pull a mark far out, and the centre too.", "The shares of the highest filled and the lowest empty state are means over any states that are degenerate with them. Those within 0.3 eV can differ, since a flatter band nearby can outweigh that state.", "The remaining notes are on the crystal's structure and ground state.", "The gap of an oxide of Zn, Cd, In or tetravalent Sn in r²SCAN is often half the real one."], "caution": "Some of these results are doubtful; see the notes after them.", "values": {"filled_shells": {"Cd 4d": {"electrons_per_atom": 9.9, "centre_eV": -7.53, "lower_mark_eV": -8.3, "upper_mark_eV": -4.2}, "Zn 3d": {"electrons_per_atom": 9.9, "centre_eV": -5.48, "lower_mark_eV": -6.4, "upper_mark_eV": -3.2}, "O 2p": {"electrons_per_atom": 5.5, "centre_eV": -3.67, "lower_mark_eV": -6.1, "upper_mark_eV": -2.1}}, "shares_within_0.3_eV_of_the_valence_band_top_percent": {"O 2p": 77, "Cd 4d": 22, "the rest": 2}, "shares_within_0.3_eV_of_the_conduction_band_bottom_percent": {"O 2p": 4, "the rest": 96}, "shares_of_the_highest_filled_state_percent": {"O 2p": 77, "Cd 4d": 22, "the rest": 1}, "shares_of_the_lowest_empty_state_percent": {"the rest": 100}}, "structure": {"cell": {"a": 4.32, "c": 8.57}, "sites": [["Mg", "1a", 0, 0, 0], ["Mg", "1b", 0, 0, 0.5], ["Mg", "4i", 0, 0.5, 0.2565], ["Cd", "1c", 0.5, 0.5, 0], ["Zn", "1d", 0.5, 0.5, 0.5], ["O", "2e", 0, 0.5, 0.5], ["O", "2f", 0, 0.5, 0], ["O", "2g", 0, 0, 0.25], ["O", "2h", 0.5, 0.5, 0.2651]], "relaxed_in": "r²SCAN", "starting_structure": "a calculated one from the Materials Project"}, "ground_state": {"method": "r²SCAN", "program": "our DFT code", "energy_above_hull_meV_per_atom": 79, "magnetic_order": "none"}, "notes_on_the_results": {"notes": ["The rest of the states lies in shells that aren't named, such as most elements' outer s, or in no orbital, as between the atoms. At the conduction-band bottom it is so large that the named shells are a poor description. Most metals' empty p shells aren't projected on, so their neighbours' counts and shares take in part of that weight."]}, "run_times": {"this_property": ["Our DFT code, r²SCAN single point with density of states (16 atoms, 108 k-points, 1,183-point k-mesh for the density of states): 7 s on 16 vCPUs (AMD EPYC)."]}}